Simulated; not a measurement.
{"formula": "Tl2CdSnSe4", "space_group": "I-42m", "property": "the gap and the moments in a hybrid functional", "method": {"name": "a hybrid functional, starting from the crystal as relaxed in r²SCAN+rVV10", "program": "dft", "settings": {"hybrid": "PBE0"}, "run_in": "PBE0", "as_run": ["The DFT code calculated the crystal as relaxed in r²SCAN+rVV10, with no atom moved, in PBE0, which has 25% exact exchange at every range, with the rest of exchange and correlation from PBE."], "in_general": "Bands and any moments are made self-consistent in the hybrid from the ground state's magnetic order, with atoms held and without spin–orbit coupling. The less a crystal screens, the more exact exchange it needs. In our tests against 125 nonmagnetic solids' measured gaps, HSE06 was mostly nearer where PBE0 gave under 5 eV, which averaged 0.5 too wide. PBE0 was nearer above. Beyond 6.5 eV both fell short. The DFT code gives the levels and the moments, and our own scripts find the band edges among them.", "caveats": ["Spin–orbit coupling, which is left out, may narrow this gap. In our tests on 202 insulators with thallium, pooled over methods from PBE and r²SCAN to hybrids and G₀W₀, it took 0.15 eV off the gap in the median, and up to 1.0."]}, "notes": ["The DFT code calculated the crystal as relaxed in r²SCAN+rVV10, with no atom moved, in PBE0, which has 25% exact exchange at every range, with the rest of exchange and correlation from PBE."], "values": {"band_gap_by_PBE0_in_eV": 1.72}, "structure": {"cell": {"a": 8.045, "c": 6.885}, "sites": [["Tl", "4c", 0, 0.5, 0], ["Cd", "2a", 0, 0, 0], ["Sn", "2b", 0, 0, 0.5], ["Se", "8i", 0.1739, 0.1739, 0.2655]], "relaxed_in": "r²SCAN+rVV10", "starting_structure": "a calculated one, made by putting other elements into a structure from the Materials Project or the Crystallography Open Database and relaxing it with the learned potential PET-OMat"}, "notes_on_the_results": {"notes": ["Band gap (PBE0): 1.72 eV, direct, at the zone-boundary point k = (1, 0, 0). Spin–orbit coupling, which is left out, may narrow this gap. In our tests on 202 insulators with thallium, pooled over methods from PBE and r²SCAN to hybrids and G₀W₀, it took 0.15 eV off the gap in the median, and up to 1.0. r²SCAN+rVV10's own gap is 0.92 eV, and direct. Here k is in the reciprocal axes of the conventional cell."]}, "run_times": {"this_calculation": ["PBE0 single point (8 atoms, 4×4×4 k-mesh): 18 s on 16 vCPUs (AMD EPYC).", "PBE0 single point with band energies (8 atoms, 4×4×4 k-mesh, bands at 2 k-points): 39 s on 16 vCPUs (AMD EPYC).", "Together these used 15 vCPU-minutes."]}}